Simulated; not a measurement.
{"material": "amorphous Si₅₇Al₁₈B₁₈P₇ oxide", "family": "silicate glasses and oxynitrides", "design": {"base": "Si", "second": "Al", "second_percent": 18, "third": "B", "third_percent": 18, "fourth": "P", "fourth_percent": 7, "nitrogen": 0}, "nominal_atomic_percent": {"Al": 6.3, "B": 6.3, "O": 64.97, "P": 2.45, "Si": 19.96}, "method": "One cell of this glass, which learned potentials quenched from the melt and DFT then relaxed. One cell's values scatter about the glass's. Springs kept the hot anions from pairing. So fast a quench leaves more disorder than a real glass has, and the composition may really crystallise or unmix. VASP then calculated the cells in r²SCAN+rVV10 at one k-point, without spin. A cell counts as relaxed if no force is over 0.15 eV/Å. A learned potential proposes how the ions follow a strain or a field, and directions in which it slides are pinned. That can leave one cell's modulus a fifth too high. The moduli are Voigt's averages, an upper bound. Neighbours are counted within 1.32 times the cation's usual distance to its three nearest anions, and their means are over the cations. The mean bond length averages each kind of bond's median. The formation energy is from the elements' crystals and molecules, whose runs had their own cutoff and k-meshes, with no correction. The electrons' responses are plain r²SCAN's. The spectrum is of independent electrons on a finer mesh, with the empty bands raised by HSE06's shift. Tauc's line is fitted where α is 30,000 to 200,000 per cm, and no gap is given where it ends well below the cells' lowest transitions. The index is at 633 nm, from ε∞ in a finite field, with that spectrum's dispersion.", "check_against_measurements": {"summary": "Against measurements on dense films and bulk glasses of oxides and oxynitrides, this method's mean error, and its root-mean-square error in a change, were: density 1% low and 5% (45 cases); Young's modulus 18% low and 21% (29 cases); index 1% high and 3% (34 cases); dielectric constant κ 3% low and 37% (76 cases); Tauc gap 13% low and 23% (31 cases, and 1 with no value). Over amorphous materials of all sorts, they were 1% high and 2% for 50 bond lengths, and 1% high and 13% for 53 coordination numbers. No formation energy or thermal conductivity was compared.", "properties": {"density": {"bar": "met", "least_change_taken_as_resolved": "12%"}, "Young's modulus": {"bar": "missed, with an error in a change of 21% (23% among films), against a bar of 11% and 64% for predicting no change", "least_change_taken_as_resolved": "26%"}, "refractive index": {"bar": "missed, with an error in a change of 4.1% among films, against a bar of 3.5% and 19% for predicting no change", "least_change_taken_as_resolved": "7%"}, "dielectric constant κ": {"bar": "missed, with an error in a change of 37% (45% among films), against a bar of 15% and 90% for predicting no change", "least_change_taken_as_resolved": "57%"}, "Tauc gap": {"bar": "missed, with an error in a change of 23%, against a bar of 9% and 39% for predicting no change", "least_change_taken_as_resolved": "26%"}, "mean bond length": {"bar": "missed, with an error in a change of 2.7% among films, against a bar of 2% and 22% for predicting no change", "least_change_taken_as_resolved": "4%"}, "mean coordination number": {"bar": "missed, with an error in a change of 13% (15% among films), against a bar of 10% and 69% for predicting no change", "least_change_taken_as_resolved": "17%"}}}, "atoms_in_the_cell": {"Al": 6, "B": 6, "O": 63, "P": 2, "Si": 20}, "density_g_per_cm3": 2.147, "youngs_modulus_gpa": 54.595, "mean_coordination": 3.824, "mean_bond_length_angstrom": 1.601, "formation_energy_ev_per_atom": -2.864, "static_dielectric_constant": 3.84, "refractive_index": 1.465, "tauc_gap_ev": 7.526, "bulk_modulus_gpa": 29.038, "shear_modulus_gpa": 23.004, "electronic_dielectric_constant": 2.124, "hse06_gap_between_levels_at_gamma_ev": 6.025, "failures": [], "structure_from_the_learned_potential": {"cubic_cell_side_angstrom": 11.289, "positions_angstrom": {"Al": [[2.504, 3.277, 0.359], [10.977, 3.083, 7.422], [7.11, 11.238, 9.477], [0.526, 10.659, 3.006], [3.518, 5.631, 9.632], [0.432, 8.143, 4.075]], "B": [[6.152, 8.83, 9.343], [3.247, 8.327, 5.6], [9.74, 1.499, 2.634], [8.385, 2.844, 5.735], [4.119, 10.084, 9.876], [11.041, 6.176, 0.825]], "O": [[0.24, 10.137, 7.139], [1.815, 10.739, 1.872], [8.497, 8.747, 2.534], [0.343, 6.584, 10.982], [9.427, 3.869, 10.984], [0.372, 8.416, 9.149], [8.599, 1.523, 5.51], [2.593, 7.103, 9.517], [2.134, 0.355, 6.113], [5.819, 0.987, 10.292], [5.179, 2.856, 8.721], [10.655, 0.602, 3.048], [9.854, 10.277, 9.147], [10.846, 2.095, 8.823], [3.851, 9.001, 4.57], [8.399, 1.367, 2.921], [5.199, 5.882, 10.198], [6.683, 9.82, 8.618], [3.766, 4.905, 8.042], [6.0, 7.411, 0.844], [0.575, 2.722, 11.244], [10.811, 4.78, 7.881], [3.791, 11.058, 8.972], [3.01, 2.47, 7.283], [2.742, 4.779, 4.139], [4.974, 3.484, 3.608], [4.854, 8.991, 9.86], [10.589, 7.492, 5.139], [9.986, 9.323, 0.351], [8.017, 10.876, 10.877], [7.378, 1.534, 8.598], [1.644, 7.114, 3.488], [7.541, 5.744, 11.058], [3.292, 1.969, 10.804], [8.785, 6.104, 6.532], [6.926, 3.267, 10.424], [10.404, 0.624, 11.076], [1.38, 0.515, 9.824], [1.753, 8.667, 0.191], [10.1, 2.634, 1.957], [0.671, 2.563, 6.141], [10.146, 6.935, 1.538], [2.549, 9.042, 6.542], [4.244, 6.787, 3.226], [0.968, 9.852, 4.599], [8.263, 4.766, 8.739], [11.047, 9.051, 2.683], [9.235, 3.449, 6.658], [6.21, 1.394, 4.52], [11.245, 4.896, 1.293], [3.858, 9.069, 1.927], [6.098, 8.752, 3.38], [8.035, 8.112, 5.118], [7.418, 3.582, 5.102], [9.579, 8.411, 7.374], [3.447, 10.54, 11.095], [7.767, 10.532, 4.369], [2.784, 3.132, 2.049], [5.149, 3.384, 6.199], [2.829, 2.26, 4.565], [2.715, 4.689, 10.8], [3.16, 6.965, 5.61], [6.826, 7.701, 9.716]], "P": [[6.272, 6.712, 10.881], [6.301, 2.196, 9.494]], "Si": [[9.554, 10.568, 10.713], [1.497, 10.201, 6.145], [4.233, 3.503, 7.52], [0.127, 1.486, 10.16], [7.594, 9.011, 3.851], [8.082, 4.431, 10.298], [9.265, 7.569, 6.022], [5.896, 2.973, 4.831], [3.325, 3.403, 3.514], [2.143, 1.962, 5.999], [1.311, 7.664, 10.245], [9.272, 4.945, 7.495], [2.946, 0.622, 10.121], [10.679, 9.258, 8.201], [10.607, 3.536, 0.759], [2.662, 9.662, 1.058], [7.722, 0.83, 4.294], [2.931, 6.357, 4.095], [9.84, 8.503, 1.717], [4.563, 8.374, 3.209]]}}, "structure_relaxed_by_dft": {"cubic_cell_side_angstrom": 11.285, "positions_angstrom": {"Al": [[2.501, 3.261, 0.34], [10.962, 3.086, 7.397], [7.114, 11.244, 9.467], [0.533, 10.656, 3.032], [3.536, 5.64, 9.629], [0.421, 8.143, 4.086]], "B": [[6.171, 8.819, 9.363], [3.241, 8.322, 5.599], [9.769, 1.51, 2.645], [8.377, 2.848, 5.722], [4.103, 10.047, 9.858], [11.042, 6.179, 0.798]], "O": [[0.241, 10.15, 7.143], [1.801, 10.722, 1.874], [8.493, 8.72, 2.539], [0.318, 6.568, 10.927], [9.42, 3.843, 10.995], [0.398, 8.458, 9.163], [8.601, 1.529, 5.481], [2.608, 7.112, 9.53], [2.139, 0.364, 6.12], [5.807, 0.982, 10.266], [5.177, 2.847, 8.703], [10.672, 0.611, 3.084], [9.853, 10.296, 9.153], [10.84, 2.103, 8.803], [3.848, 8.99, 4.565], [8.418, 1.384, 2.898], [5.207, 5.885, 10.211], [6.707, 9.807, 8.635], [3.809, 4.933, 8.035], [6.008, 7.39, 0.868], [0.589, 2.728, 11.221], [10.806, 4.778, 7.867], [3.778, 11.031, 8.962], [2.985, 2.504, 7.281], [2.711, 4.772, 4.125], [4.959, 3.506, 3.597], [4.866, 8.975, 9.869], [10.589, 7.487, 5.159], [9.984, 9.355, 0.37], [8.01, 10.902, 10.88], [7.379, 1.541, 8.589], [1.621, 7.115, 3.472], [7.541, 5.724, 11.075], [3.28, 1.932, 10.806], [8.771, 6.104, 6.542], [6.912, 3.254, 10.414], [10.398, 0.651, 11.079], [1.36, 0.5, 9.805], [1.734, 8.619, 0.235], [10.156, 2.643, 1.976], [0.653, 2.559, 6.111], [10.168, 6.952, 1.518], [2.56, 9.048, 6.549], [4.225, 6.775, 3.221], [0.977, 9.838, 4.613], [8.261, 4.752, 8.749], [11.032, 9.062, 2.708], [9.22, 3.444, 6.66], [6.21, 1.409, 4.485], [11.253, 4.904, 1.277], [3.864, 9.059, 1.923], [6.099, 8.724, 3.398], [8.047, 8.136, 5.138], [7.407, 3.592, 5.099], [9.593, 8.398, 7.401], [3.403, 10.5, 11.08], [7.764, 10.539, 4.332], [2.765, 3.126, 2.034], [5.136, 3.373, 6.184], [2.831, 2.26, 4.561], [2.73, 4.66, 10.761], [3.123, 6.957, 5.598], [6.846, 7.69, 9.754]], "P": [[6.283, 6.699, 10.9], [6.29, 2.192, 9.478]], "Si": [[9.547, 10.59, 10.719], [1.504, 10.203, 6.157], [4.232, 3.515, 7.512], [0.122, 1.494, 10.142], [7.594, 9.007, 3.854], [8.075, 4.411, 10.308], [9.264, 7.569, 6.043], [5.887, 2.984, 4.813], [3.312, 3.402, 3.5], [2.136, 1.97, 5.992], [1.311, 7.657, 10.242], [9.261, 4.938, 7.498], [2.926, 0.59, 10.115], [10.683, 9.273, 8.211], [10.621, 3.535, 0.758], [2.648, 9.635, 1.071], [7.72, 0.84, 4.262], [2.903, 6.35, 4.081], [9.842, 8.513, 1.723], [4.565, 8.361, 3.205]]}}, "run_times": ["melt and quench on the learned potential PET-MAD-S 1.6 (with VASP's single points, to correct its pressure), 6 runs (97 to 103 atoms): 5,346 to 6,908 s each on 4 vCPUs (AMD EPYC).", "r²SCAN+rVV10 relaxation in VASP, 6 runs (97 to 103 atoms): 314 to 917 s each on 16 vCPUs (AMD EPYC).", "r²SCAN response to a field in VASP, 4 runs (97 to 103 atoms): 1,144 to 1,418 s each on 16 vCPUs (AMD EPYC).", "r²SCAN response to a field in VASP (again, by damped steps, as the Born charges had missed their sum rule), 4 runs (97 to 103 atoms): 1,527 to 3,704 s each on 16 vCPUs (AMD EPYC).", "r²SCAN+rVV10 force constants in VASP, 4 runs (97 to 103 atoms): 449 to 873 s each on 16 vCPUs (AMD EPYC).", "r²SCAN+rVV10 elastic constants in VASP, 6 runs (97 to 103 atoms): 696 to 1,535 s each on 16 vCPUs (AMD EPYC, Intel Xeon).", "HSE06 levels in VASP, 4 runs (97 to 103 atoms): 148 to 195 s each on 16 vCPUs (AMD EPYC, Intel Xeon).", "r²SCAN optical spectrum in VASP, 4 runs (97 to 103 atoms): 435 to 654 s each on 16 vCPUs (AMD EPYC, Intel Xeon)."]}